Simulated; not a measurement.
{"formula": "Y2Au3ZnAl4", "space_group": "P-4m2", "property": "relaxed structure and formation energy", "method": {"name": "r²SCAN", "program": "our DFT code", "known_error": "On alloys and other crystals with few anions or none in our tests, it missed measured formation enthalpies by 0.05 eV per atom and volumes by 1.5% on average. Its competing phases and elements may have used one too. Put on one zero, their energies agreed within 0.13 meV per atom in nine of ten, but about one magnetic run in fifty ended in another state."}, "notes": ["A learned potential took the relaxation's first steps, and DFT finished it. No distortion of lower symmetry was looked for, except any that an order of spins or orbitals brings, so the crystal may be unstable against one.", "The values with spin–orbit coupling rest on a further run, with no atom moved. All the others leave it out. In our tests on six compounds, our DFT code and VASP differed by 0.01 eV per atom on average in the coupling's effect on the formation energy.", "The hull is built from a list of measured and predicted phases of these elements, in the same method. Most of those were relaxed by a learned potential and then loosely by DFT, which in a few left the potential's cell as it was.", "In our tests the cohesive energies of 22 transition metals missed by 0.4 eV per atom on average, and a compound carries its elements' errors in proportion.", "The states at the Fermi level are averaged over about 0.1 eV.", "A label such as Au1 counts that element's sites, in the structure's order.", "The formation energy is relative to hcp Y (ferromagnetic in r²SCAN, unlike the real metal; the moments lower that metal by about 40 meV per Y atom), fcc Au, hcp Zn and fcc Al.", "Our list of phases has no other structure of this formula, so none was compared."], "structure": {"cell": {"a": 4.244, "c": 10.65}, "sites": [["Y", "2g", 0, 0.5, 0.246], ["Au", "1a", 0, 0, 0], ["Au", "2g", 0, 0.5, 0.6353], ["Zn", "1b", 0.5, 0.5, 0], ["Al", "1c", 0.5, 0.5, 0.5], ["Al", "1d", 0, 0, 0.5], ["Al", "2g", 0, 0.5, 0.8661]], "relaxed_in": "r²SCAN", "before_relaxation": {"source": "a calculated one from the Alexandria database", "space_group": "P-4m2", "cell": {"a": 4.265, "c": 10.761}, "sites": [["Y", "2g", 0, 0.5, 0.2456], ["Au", "1a", 0, 0, 0], ["Au", "2g", 0, 0.5, 0.6348], ["Zn", "1b", 0.5, 0.5, 0], ["Al", "1c", 0.5, 0.5, 0.5], ["Al", "1d", 0, 0, 0.5], ["Al", "2g", 0, 0.5, 0.8649]]}}, "values": {"formation_energy_eV_per_atom": -0.724, "energy_above_hull_meV_per_atom": 0, "cohesive_energy_eV_per_atom": 4.16, "band_gap_eV": 0.0, "states_at_fermi_level_per_eV_per_atom": 0.38, "unenhanced_sommerfeld_coefficient_mJ_per_K2_per_mol_of_atoms": 0.89, "density_g_per_cm3": 8.15, "volume_Å3_per_atom": 19.18, "magnetic_order": "none", "formation_energy_with_spin_orbit_eV_per_atom": -0.755, "band_gap_with_spin_orbit_eV": 0.0, "states_at_fermi_level_with_spin_orbit_per_eV_per_atom": 0.37, "dimensions_of_bonding": 3, "is_polar": false, "nearest_neighbours_Å": {"Au–Al": 2.46, "Zn–Al": 2.56, "Y–Al": 3.23}, "neighbours": {"Y": "8 Al (4 at 3.23 and 4 at 3.44 Å), 6 Au (4 at 3.26 and 2 at 3.37 Å) and 2 Zn at 3.37 Å", "Au1": "4 Al at 2.56 Å, 4 Zn at 3.00 Å and 4 Y at 3.37 Å [distorted cuboctahedron]", "Au2": "5 Al (1 at 2.46 and 4 at 2.56 Å) and 4 Y at 3.26 Å", "Zn": "4 Al at 2.56 Å, 4 Au at 3.00 Å and 4 Y at 3.37 Å [distorted cuboctahedron]", "Al1 and Al2": "4 Au at 2.56 Å, 4 Al at 3.00 Å and 4 Y at 3.44 Å [distorted cuboctahedron]", "Al3": "3 Au (1 at 2.46 and 2 at 2.56 Å), 2 Zn at 2.56 Å and 4 Y at 3.23 Å"}, "lowest_mixture_of_other_formulas": [{"formula": "Y3Au4Al7", "space_group": "C2/m", "share_of_atoms": 0.467, "formation_energy_eV_per_atom": -0.75, "structure_is_from": "Alexandria"}, {"formula": "YAu2Al2", "space_group": "P4/nmm", "share_of_atoms": 0.392, "formation_energy_eV_per_atom": -0.786, "structure_is_by_analogy": true}, {"formula": "Y2Zn17", "space_group": "R-3m", "share_of_atoms": 0.112, "formation_energy_eV_per_atom": -0.283, "structure_is_from": "the Materials Project"}, {"formula": "YAuAl", "space_group": "Pnma", "share_of_atoms": 0.029, "formation_energy_eV_per_atom": -0.885, "structure_is_from": "the Materials Project"}], "energy_above_that_mixture_meV_per_atom": -9}, "notes_on_the_results": {"notes": ["The relaxed crystal is itself among the listed phases, one from Alexandria.", "No lower state came from starting with parallel or opposed spins."]}, "run_times": {"relaxation_and_ground_state": ["The learned potential PET-MAD, first guess at the structure, which DFT may not use (10 atoms): 11 s on 4 vCPUs (AMD EPYC).", "Our DFT code, r²SCAN single point, 8 runs (10 atoms): from 10 s (196 k-points, light settings) to 27 s (192 k-points, spin-polarised, light settings) on 4 vCPUs (AMD EPYC), summing to 2.4 min.", "Our DFT code, r²SCAN single point, 4 runs (20 atoms, spin-polarised, light settings): from 18 s (98 k-points) to 32 s (96 k-points) on 16 vCPUs (AMD EPYC), summing to 95 s.", "Our DFT code, r²SCAN relaxation (10 atoms, 196 k-points, 5 steps): 28 s on 4 vCPUs (AMD EPYC).", "Our DFT code, r²SCAN relaxation (10 atoms, 432 k-points, 4 steps): 15 s on 16 vCPUs (AMD EPYC).", "Our DFT code, r²SCAN single point with band energies (10 atoms, 256 k-points, bands at 115 k-points): 13 s on 16 vCPUs (AMD EPYC).", "Our DFT code, r²SCAN single point with density of states (10 atoms, 147 k-points, 1,176-point k-mesh for the density of states): 7 s on 16 vCPUs (AMD EPYC).", "Our DFT code, r²SCAN+SOC single point with density of states (10 atoms, 147 k-points, 1,176-point k-mesh for the density of states): 43 s on 16 vCPUs (AMD EPYC).", "Together these used 58 vCPU-minutes."]}}